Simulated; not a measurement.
{"formula": "Ca4P2O", "space_group": "I4/mmm", "property": "band gap under pressure", "method": {"name": "r²SCAN, from cells of slightly less and more volume with the shape and atoms relaxed, at 0 K", "program": "dft", "known_error": "In our tests of r²SCAN on nine mostly stiff crystals without moments, the gap's dE/d ln V was on average 1.0 eV from the measured one and its dE/dP 7 meV per GPa, though a soft crystal's error per GPa can be many times that."}, "notes": ["The remaining notes are on the crystal's structure and ground state.", "The gap in r²SCAN is typically 20 to 30% too narrow, by our tests."], "structure": {"cell": {"a": 4.486, "c": 15.042}, "sites": [["Ca", "4c", 0, 0.5, 0], ["Ca", "4e", 0, 0, 0.1732], ["P", "4e", 0, 0, 0.3639], ["O", "2a", 0, 0, 0]], "relaxed_in": "r²SCAN", "starting_structure": "a calculated one from the Materials Project"}, "values": {"gap_slope_with_pressure_meV_per_GPa": -21.6, "gap_slope_with_log_volume_eV": 1.45, "least_direct_gap_slope_with_log_volume_eV": 1.17, "hydrostatic_bulk_modulus_GPa": 66.8}, "ground_state": {"method": "r²SCAN", "program": "dft", "energy_above_hull_meV_per_atom": 0, "band_gap_eV": 1.62, "magnetic_order": "none"}, "notes_on_the_results": {"notes": ["With 2% less and more volume (steps of 0.02 in ln V), and the shape and atoms relaxed, the pressure changes by +1.39 and −1.28 GPa, which is a bulk modulus of 66.8 GPa. Each 1% of volume changes a by 0.32% and c by 0.35%.", "The r²SCAN gap changes by −30 meV when squeezed and by +28 meV when stretched, so dE/d ln V is 1.45 eV and dE/dP is −21.6 meV per GPa.", "The least direct gap changes by −24 meV when squeezed and by +22 meV when stretched, so its dE/d ln V is 1.17 eV and its dE/dP is −17.6 meV per GPa."]}, "run_times": {"this_property": ["r²SCAN relaxation in a fixed cell, 5 runs (7 atoms, 243 k-points): from 5 s (1 step) to 10 s (4 steps) on 4 vCPUs (AMD EPYC), summing to 38 s.", "r²SCAN single point with band energies, 3 runs (7 atoms, 75 k-points, bands at 40 k-points): 3 s each on 4 vCPUs (AMD EPYC), summing to 9 s.", "Together these used 3.1 vCPU-minutes."]}}